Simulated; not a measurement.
{"material": "amorphous Hf₅₃Y₃₃Zr₁₄ oxide", "family": "amorphous high-κ oxides", "design": {"base": "Hf", "second": "Zr", "second_percent": 14, "third": "Y", "third_percent": 33, "fourth": null, "fourth_percent": 0, "nitrogen": 0}, "nominal_atomic_percent": {"Hf": 18.69, "O": 64.73, "Y": 11.64, "Zr": 4.94}, "method": "One cell of this glass, which learned potentials quenched from the melt and DFT then relaxed. One cell's values scatter about the glass's. Springs kept the hot anions from pairing. So fast a quench leaves more disorder than a real glass has, and the composition may really crystallise or unmix. VASP then calculated the cells in r²SCAN+rVV10 at one k-point, without spin. A cell counts as relaxed if no force is over 0.15 eV/Å. A learned potential proposes how the ions follow a strain or a field, and directions in which it slides are pinned. That can leave one cell's modulus a fifth too high. The moduli are Voigt's averages, an upper bound. Neighbours are counted within 1.32 times the cation's usual distance to its three nearest anions, and their means are over the cations. The mean bond length averages each kind of bond's median. The formation energy is from the elements' crystals and molecules, whose runs had their own cutoff and k-meshes, with no correction. The electrons' responses are plain r²SCAN's. The spectrum is of independent electrons on a finer mesh, with the empty bands raised by HSE06's shift. Tauc's line is fitted where α is 30,000 to 200,000 per cm, and no gap is given where it ends well below the cells' lowest transitions. The index is at 633 nm, from ε∞ in a finite field, with that spectrum's dispersion.", "check_against_measurements": {"summary": "Against measurements on dense films and bulk glasses of oxides and oxynitrides, this method's mean error, and its root-mean-square error in a change, were: density 1% low and 5% (45 cases); Young's modulus 18% low and 21% (29 cases); index 1% high and 3% (34 cases); dielectric constant κ 3% low and 37% (76 cases); Tauc gap 13% low and 23% (31 cases, and 1 with no value). Over amorphous materials of all sorts, they were 1% high and 2% for 50 bond lengths, and 1% high and 13% for 53 coordination numbers. No formation energy or thermal conductivity was compared.", "properties": {"density": {"bar": "met", "least_change_taken_as_resolved": "12%"}, "Young's modulus": {"bar": "missed, with an error in a change of 21% (23% among films), against a bar of 11% and 64% for predicting no change", "least_change_taken_as_resolved": "26%"}, "refractive index": {"bar": "missed, with an error in a change of 4.1% among films, against a bar of 3.5% and 19% for predicting no change", "least_change_taken_as_resolved": "7%"}, "dielectric constant κ": {"bar": "missed, with an error in a change of 37% (45% among films), against a bar of 15% and 90% for predicting no change", "least_change_taken_as_resolved": "57%"}, "Tauc gap": {"bar": "missed, with an error in a change of 23%, against a bar of 9% and 39% for predicting no change", "least_change_taken_as_resolved": "26%"}, "mean bond length": {"bar": "missed, with an error in a change of 2.7% among films, against a bar of 2% and 22% for predicting no change", "least_change_taken_as_resolved": "4%"}, "mean coordination number": {"bar": "missed, with an error in a change of 13% (15% among films), against a bar of 10% and 69% for predicting no change", "least_change_taken_as_resolved": "17%"}}}, "atoms_in_the_cell": {"Hf": 19, "O": 66, "Y": 12, "Zr": 5}, "density_g_per_cm3": 7.527, "youngs_modulus_gpa": 136.388, "mean_coordination": 6.389, "mean_bond_length_angstrom": 2.182, "formation_energy_ev_per_atom": -3.782, "static_dielectric_constant": 19.816, "refractive_index": 2.068, "tauc_gap_ev": 5.423, "bulk_modulus_gpa": 133.763, "shear_modulus_gpa": 51.271, "electronic_dielectric_constant": 4.151, "hse06_gap_between_levels_at_gamma_ev": 5.166, "failures": [], "structure_from_the_learned_potential": {"cubic_cell_side_angstrom": 11.054, "positions_angstrom": {"Hf": [[2.267, 9.066, 4.449], [0.115, 0.833, 6.091], [6.644, 6.93, 10.722], [1.357, 7.254, 1.598], [3.471, 6.622, 6.225], [4.821, 1.4, 10.034], [9.768, 2.779, 8.806], [6.591, 0.28, 1.601], [1.69, 1.136, 9.076], [6.58, 6.313, 6.938], [8.648, 8.875, 6.182], [6.69, 3.305, 2.065], [8.663, 0.676, 4.096], [5.573, 9.569, 4.786], [7.001, 3.964, 9.691], [9.663, 1.709, 0.785], [2.676, 7.042, 9.541], [0.473, 9.174, 8.702], [0.01, 6.667, 4.98]], "O": [[6.265, 5.693, 8.926], [7.613, 9.94, 7.561], [5.833, 2.65, 8.785], [7.318, 8.816, 10.705], [0.632, 7.235, 9.365], [5.884, 7.048, 1.558], [8.04, 10.345, 2.682], [8.16, 7.337, 7.553], [2.412, 8.23, 0.174], [3.551, 0.479, 8.477], [6.27, 4.725, 0.447], [4.744, 7.748, 10.154], [4.637, 0.014, 0.638], [9.775, 10.586, 5.446], [7.651, 5.355, 5.491], [5.514, 9.873, 2.758], [2.86, 5.328, 10.678], [5.021, 5.308, 5.912], [6.783, 7.975, 5.292], [8.068, 4.568, 2.776], [0.233, 0.102, 7.973], [6.14, 2.169, 0.379], [2.588, 4.773, 5.333], [1.755, 1.221, 1.885], [2.831, 2.412, 10.223], [10.528, 1.838, 4.359], [6.014, 11.014, 9.318], [2.925, 2.181, 4.397], [1.534, 10.548, 10.167], [7.954, 2.094, 5.357], [2.541, 9.723, 2.46], [0.128, 8.757, 1.197], [7.245, 10.655, 5.138], [8.489, 6.049, 10.361], [8.241, 1.893, 2.315], [5.762, 1.604, 2.9], [9.864, 9.49, 9.873], [1.692, 7.569, 5.82], [1.917, 1.972, 7.086], [2.565, 8.751, 8.37], [11.047, 1.811, 10.223], [8.158, 0.31, 0.2], [8.48, 4.2, 8.199], [4.954, 7.554, 7.276], [0.477, 5.675, 0.81], [8.715, 3.248, 10.708], [10.518, 2.695, 6.923], [0.307, 4.197, 9.207], [10.856, 4.896, 4.03], [5.053, 10.547, 6.6], [3.225, 6.934, 2.295], [8.502, 1.239, 8.545], [5.205, 4.228, 3.131], [9.339, 7.564, 4.717], [3.799, 10.685, 4.534], [10.697, 5.479, 6.634], [10.417, 8.473, 7.196], [1.623, 10.672, 5.583], [10.834, 3.263, 1.433], [0.889, 7.811, 3.507], [4.94, 2.231, 6.105], [4.003, 8.127, 4.792], [2.714, 5.793, 7.9], [2.511, 3.895, 1.822], [8.786, 7.14, 1.908], [10.412, 0.09, 1.633]], "Y": [[4.2, 5.292, 1.416], [3.676, 0.758, 2.703], [9.217, 3.898, 5.399], [1.064, 3.076, 3.264], [7.529, 6.62, 3.574], [4.683, 9.406, 8.477], [6.798, 1.05, 6.977], [9.435, 5.209, 1.124], [9.113, 9.16, 1.144], [9.831, 6.313, 8.544], [1.346, 4.208, 7.206], [4.328, 8.649, 1.278]], "Zr": [[3.472, 0.828, 6.189], [1.183, 10.494, 1.085], [4.3, 3.714, 4.879], [1.463, 3.873, 0.083], [8.105, 10.391, 9.426]]}}, "structure_relaxed_by_dft": {"cubic_cell_side_angstrom": 10.962, "positions_angstrom": {"Hf": [[2.302, 9.098, 4.364], [0.125, 0.959, 6.084], [6.718, 6.838, 10.894], [1.332, 7.12, 1.765], [3.583, 6.768, 6.433], [4.633, 1.195, 10.001], [9.498, 2.988, 8.783], [6.598, 0.211, 1.618], [1.572, 1.072, 9.02], [6.662, 5.81, 7.192], [8.424, 8.808, 5.999], [6.636, 3.237, 2.203], [8.618, 0.734, 4.128], [5.525, 9.604, 4.719], [6.686, 3.76, 9.834], [9.644, 1.598, 0.776], [2.833, 7.028, 9.561], [1.051, 9.033, 7.73], [10.91, 6.809, 5.238]], "O": [[6.054, 5.571, 9.234], [7.39, 9.712, 7.554], [5.489, 2.607, 8.798], [7.107, 8.799, 10.675], [0.919, 7.44, 8.977], [5.726, 6.92, 1.742], [8.165, 10.271, 2.706], [8.065, 7.187, 7.367], [2.404, 8.186, 0.31], [3.476, 0.532, 8.403], [6.281, 4.676, 0.712], [4.726, 7.685, 10.212], [4.772, 10.815, 0.671], [9.729, 10.546, 5.402], [7.51, 5.277, 5.435], [5.678, 9.685, 2.738], [2.705, 5.414, 10.823], [4.937, 5.215, 6.091], [6.735, 8.061, 5.032], [8.094, 4.447, 2.851], [0.127, 0.026, 7.845], [5.963, 2.201, 0.414], [2.438, 4.802, 5.382], [2.475, 0.989, 0.096], [2.215, 3.036, 9.33], [10.469, 1.969, 4.331], [6.04, 0.05, 9.259], [2.752, 2.22, 4.303], [1.513, 10.031, 9.55], [7.863, 2.159, 5.338], [2.45, 9.881, 2.352], [0.08, 8.465, 1.058], [7.207, 10.645, 5.179], [8.461, 5.989, 10.22], [8.161, 1.812, 2.284], [5.632, 1.502, 2.887], [9.566, 8.994, 9.667], [1.703, 7.726, 5.985], [1.821, 1.91, 6.945], [3.102, 8.427, 7.954], [10.789, 1.797, 10.007], [8.178, 0.219, 0.213], [7.912, 4.074, 8.064], [5.327, 7.362, 7.253], [0.481, 5.451, 1.242], [8.535, 3.182, 10.705], [10.408, 2.752, 6.991], [10.875, 4.465, 9.439], [10.717, 5.064, 4.153], [4.979, 10.489, 6.558], [3.181, 6.859, 2.462], [8.425, 1.271, 8.45], [5.166, 4.206, 3.263], [9.19, 7.518, 4.553], [3.725, 10.733, 4.342], [10.594, 5.508, 6.794], [10.328, 8.301, 6.83], [1.638, 10.411, 5.811], [10.822, 3.078, 1.487], [0.877, 7.823, 3.605], [4.843, 2.245, 6.078], [3.979, 8.153, 4.847], [2.867, 5.718, 8.005], [2.634, 3.412, 1.753], [8.341, 7.001, 1.608], [10.713, 0.061, 1.364]], "Y": [[4.161, 5.216, 1.536], [3.486, 1.066, 2.419], [9.144, 3.954, 5.383], [1.002, 3.478, 3.411], [7.346, 6.534, 3.557], [5.168, 9.17, 8.413], [6.676, 1.149, 6.999], [9.309, 5.056, 1.062], [9.023, 9.032, 1.085], [9.816, 6.74, 8.657], [1.384, 4.198, 7.478], [4.371, 8.599, 1.352]], "Zr": [[3.425, 0.818, 6.139], [1.331, 10.037, 0.568], [4.144, 3.765, 4.966], [1.384, 3.788, 0.047], [8.176, 10.309, 9.292]]}}, "run_times": ["melt and quench on the learned potential PET-MAD-S 1.6 (with VASP's single points, to correct its pressure), 6 runs (102 atoms): 5,799 to 9,029 s each on 4 vCPUs (AMD EPYC, Intel Xeon).", "r²SCAN+rVV10 relaxation in VASP, 6 runs (102 atoms): 537 to 3,599 s each on 16 vCPUs (AMD EPYC).", "r²SCAN response to a field in VASP, 4 runs (102 atoms): 1,425 to 3,639 s each on 16 vCPUs (AMD EPYC, Intel Xeon).", "r²SCAN+rVV10 force constants in VASP, 4 runs (102 atoms): 783 to 1,327 s each on 16 vCPUs (AMD EPYC).", "r²SCAN+rVV10 elastic constants in VASP, 6 runs (102 atoms): 999 to 1,491 s each on 16 vCPUs (AMD EPYC, Intel Xeon).", "HSE06 levels in VASP, 4 runs (102 atoms): 230 to 471 s each on 16 vCPUs (AMD EPYC, Intel Xeon).", "r²SCAN optical spectrum in VASP, 4 runs (102 atoms): 674 to 2,256 s each on 16 vCPUs (AMD EPYC, Intel Xeon)."]}